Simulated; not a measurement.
{"step": "AlH(CH3)2Cl* + TaCl4* → Ta(CH3)Cl4* + AlH(CH3)Cl*", "face": "Al₃Ta(110)", "about": "Part of a network of reactions for the thermal atomic layer deposition of Al3Ta on itself. The slab was cut from the crystal at rev-vdW-DF2's lattice (a = 3.846, c = 8.550 Å), and is 8.1 Å thick, with its lowest 57% of atoms held and Al outermost. In rev-vdW-DF2 it had the lowest surface energy of 23 endings of 9 low-index faces that aren't polar, each in its smallest cell, at chemical potentials midway between those of the film's equilibria with its two neighbouring solids. In rev-vdW-DF2's tests of this slab with Cl, CO and an adatom, a finer k-mesh than the energies' moved an energy of adsorption by up to 0.01 eV (0.7%), a wider cell (where the site was the same) by 0.01 eV (0.6%), and more held layers by 0.04 eV (2.3%), where the percentages are of those energies' mean size.", "method": "Plane-wave PAW DFT in our DFT code. rev-vdW-DF2 made the structures and vibrations, from starts that learned potentials proposed, and r²SCAN+rVV10, optB88-vdW and RPBE are single points on those structures. optB88-vdW is close kin to rev-vdW-DF2, so their agreement shows little, and RPBE has no dispersion, so it binds large fragments too weakly. A star marks what is adsorbed. Each fragment is alone in its cell on a clean face, where a film that grows is crowded and rough. Energies are electronic, with no zero-point energy unless they say so. The slab is Al66Ta18, with its lowest 48 atoms held, in a cell of 1.40 nm² by 25 Å, with a dipole correction. Its k-mesh is 2×2 shifted for structures and 3×3 for energies, which are extrapolated from a Gaussian smearing of 0.2 eV. Each energy had a search for lower electronic states. rev-vdW-DF2's also tested for a magnet, and the other methods have spin only where it found one. Wavenumbers are with the slab held still, so by the reduced mass the stretch of a bond to one of its atoms is too low, by up to about half where that atom is much the lighter. Reactants and products are each at their lowest found, and apart, from runs that aren't among those timed here. Atoms count as bonded within 1.22 times the sum of their covalent radii plus 0.1 Å, and hollows of different stacking aren't told apart.", "search": "The learned potential PET-MAD began 36 scans and 80 guesses with the bonds half made, and refined the lowest. Another learned potential climbed from 32 copies of the lowest tops. DFT tried 1 of the lowest paths, and a lower one may exist. Moves between sites and conformers are taken to be faster than the step. One calculator jumped between all these structures, which is the likely cause of any warning on its trajectory's energy.", "known_errors": ["Against 15 barriers of small molecules on Ru, Rh, Ir and NiAl, derived from measurements (three are those of functionals that match molecular beams, one of them RPBE), the mean absolute error was 0.41 eV (46% of the mean size) in rev-vdW-DF2, 0.50 (55%) in r²SCAN+rVV10, 0.35 (39%) in optB88-vdW and 0.16 (18%) in RPBE. On average rev-vdW-DF2 put the 7 from the gas 0.56 eV (77%) too low, the 5 splittings on the surface 0.29 eV (31%) too low and the 3 recombinations 0.28 eV (22%) too high. In rev-vdW-DF2, 29 differences between them of over 0.2 eV (0.87 on average) were 58% off, and 86% had the right sign. So rev-vdW-DF2 missed our pass mark (0.2 eV and 25%, with differences under 50% off and 85% right in sign). RPBE met it. Trends between faces are barely tested. No measured case had a halogen, a precursor or a large ligand, or was on Mo or a silicide.", "In all 26 whole reactions that were checked against tabulated enthalpies (of metal halides, carbonyls and RuO₄), all four methods put the way from the gaseous precursor to the film too far uphill, by a mean 1.6 to 1.9 eV a molecule (47% to 57% of the mean size). Their spread doesn't show this error, and how it's shared among the steps is unknown.", "A random 162 steps were searched again on PET-MAD alone, about three times as hard and from another seed. In rev-vdW-DF2 its top was over 0.1 eV lower (about 14% of a typical barrier) in 24, and that much higher in 11. Only 10 of the lower ones were converged saddles that lead to the products, and those were at most 0.5 eV lower.", "As a test of the program alone, VASP made r²SCAN+rVV10 single points on the same structures for 1099 steps of smaller fragments without spin. Its barriers differed from our DFT code's by a mean 0.004 eV (0.6% of their mean size), and by at most 0.03."], "outcome": "The top is a saddle that was converged on DFT's forces, with a negative curvature along its mode. DFT relaxations from its two sides gave the structures before and after it. Those could stop at 0.05 eV/Å, so either may be a shelf and no true minimum. It's the highest point of a path of several stages, not all of which DFT followed.", "top_above_the_reactants_eV": {"rev-vdW-DF2": 2.08, "r²SCAN+rVV10": 1.9, "optB88-vdW": 2.28, "RPBE": 2.51, "range": "0.61 eV, 28% of their mean size (0.38 eV without RPBE)"}, "reaction_energy_eV": {"rev-vdW-DF2": 0.48, "r²SCAN+rVV10": 0.31, "optB88-vdW": 0.59, "RPBE": 0.66, "range": "0.35 eV, 69% of their mean size (0.28 eV without RPBE)", "signs": "agree"}, "rates": {"about": "By transition-state theory, at kT/h over the highest in free energy of the top and the two sides, with no tunnelling, diffusion or count of equivalent paths. Where two fragments meet, a constant is per site, and is to be multiplied by both coverages. The adsorbate's atoms vibrate harmonically on a rigid slab, with imaginary modes and those under 50 cm⁻¹ raised to that, which understates the entropy of what is loosely bound.", "°C": [200, 300, 400], "forward": {"rev-vdW-DF2_zero_point_change_to_the_top_eV": -0.04, "rev-vdW-DF2_prefactor_over_the_top_at_300_°C_per_s": "1.3e+11", "log10_rate_constant_per_s": {"rev-vdW-DF2": [-10.6, -6.9, -4.2], "r²SCAN+rVV10": [-8.7, -5.2, -2.8], "optB88-vdW": [-12.7, -8.5, -5.6], "RPBE": [-15.2, -10.6, -7.4], "range": [6.5, 5.4, 4.6], "range_without_RPBE": [4.0, 3.3, 2.8]}}, "backward": {"rev-vdW-DF2_zero_point_change_to_the_top_eV": -0.05, "rev-vdW-DF2_prefactor_over_the_top_at_300_°C_per_s": "7.3e+11", "log10_rate_constant_per_s": {"rev-vdW-DF2": [-4.7, -1.8, 0.2], "r²SCAN+rVV10": [-4.6, -1.7, 0.3], "optB88-vdW": [-5.6, -2.5, -0.4], "RPBE": [-7.3, -4.0, -1.6], "range": [2.7, 2.3, 1.9], "range_without_RPBE": [1.0, 0.8, 0.7]}}}, "in_rev-vdW-DF2": {"apart": {"AlH(CH3)2Cl*": "Cl to 1 Al; H to 1 Al", "TaCl4*": "Ta to 4 Al and 1 Ta; Cl to 1 Al (×4)", "AlH(CH3)Cl*": "Al to 3 Al and 1 Ta; Cl to 1 Al; H to 1 Al", "Ta(CH3)Cl4*": "Ta to 4 Al and 1 Ta; Cl to 1 Al (×4)"}, "along_the_path": {"before": {"eV_against_the_top_on_the_structures_mesh": -0.09, "parting_Al1–C6_Å": 2.12, "forming_C6–Ta12_Å": 2.77, "bonded": "Al to 2 Al and 1 Ta; C to 1 Al; Cl to 1 Al (×4); H to 1 Al and 1 Ta; Ta to 4 Al and 1 Ta"}, "top": {"eV_against_the_top_on_the_structures_mesh": 0.0, "parting_Al1–C6_Å": 2.5, "forming_C6–Ta12_Å": 2.6, "bonded": "Al to 3 Al and 1 Ta; C to 1 Al; Cl to 1 Al (×4); H to 2 Al and 1 Ta; Ta to 4 Al and 1 Ta"}, "after": {"eV_against_the_top_on_the_structures_mesh": -0.11, "parting_Al1–C6_Å": 2.98, "forming_C6–Ta12_Å": 2.36, "bonded": "Al to 4 Al and 1 Ta; C to 1 Al; Cl to 1 Al (×4); H to 2 Al and 1 Ta; Ta to 4 Al and 1 Ta"}}, "at_the_top": {"bonds_to_the_slab_Å": {"Al1–Ta(s)": [2.72], "Al1–Al(s)": [2.74, 2.97, 3.12], "C6–Al(s)": [2.09], "Cl10–Al(s)": [2.46], "H11–Ta(s)": [1.88], "H11–Al(s)": [1.93, 2.0], "Ta12–Ta(s)": [2.98], "Ta12–Al(s)": [3.04, 3.05, 3.09, 3.14], "Cl13–Al(s)": [2.3], "Cl15–Al(s)": [2.31], "Cl16–Al(s)": [2.34]}, "own_bonds_Å": {"Al1–C2": 1.97, "Al1–C6": 2.5, "Al1–Cl10": 2.37, "C6–Ta12": 2.6, "H7–Ta12": 2.05, "Ta12–Cl13": 2.54, "Ta12–Cl14": 2.45, "Ta12–Cl15": 2.49, "Ta12–Cl16": 2.52}, "bader_charge_e": -2.98, "bader_charges_e": {"Al1": 1.58, "C2": -0.73, "C6": -0.89, "Cl10": -0.85, "Ta12": 1.47, "Cl13": -0.75, "Cl14": -0.58, "Cl15": -0.74, "Cl16": -0.75}, "work_function_eV": {"clean": 4.01, "with_it": 4.76}, "d_band_centre_of_the_bonded_atoms_when_clean_eV": 0.47, "moment_of_the_cell_μB": 1.0, "largest_move_of_a_slab_atom_Å": 0.2, "wavenumbers_cm-1": "130i 33 45 59 68 89 94 96 99 109 110 129 130 141 161 179 200 218 222 225 236 250 259 262 275 304 342 425 484 594 620 645 656 683 715 1182 1207 1327 1392 1393 1399 1501 2547 2881 2922 2994 3004 3013", "structure_Å": "Al1 0.00 0.00 1.54; C2 -0.63 1.02 3.10; H3 -0.07 1.96 3.21; H4 -1.69 1.27 3.01; H5 -0.49 0.44 4.02; C6 -1.23 -2.05 2.27; H7 -1.17 -3.11 2.69; H8 -2.02 -1.53 2.81; H9 -0.28 -1.84 2.81; Cl10 1.94 -1.11 2.31; H11 1.48 0.60 0.12; Ta12 -2.71 -4.14 1.82; Cl13 -0.93 -5.87 2.34; Cl14 -2.67 -4.08 4.27; Cl15 -4.34 -5.96 2.32; Cl16 -4.52 -2.43 2.27; Ta(s) 0.18 0.18 -1.17; Al(s) 1.59 -2.02 0.05; Al(s) -1.23 2.41 -0.01; Al(s) -1.22 -2.04 0.18; Al(s) 2.93 0.14 -1.18; Al(s) 1.51 2.52 0.02; Ta(s) -2.58 -4.10 -1.16; Al(s) -3.98 -1.94 0.05; Al(s) -1.17 -6.24 0.08; Al(s) -3.97 -6.27 0.06"}}, "doubts": ["Some of these results are doubtful; see the notes after them."], "notes_on_the_results": {"doubts": ["TaCl4* had the program's warning on its electronic state: unconfirmed state."]}, "run_times": ["a search for a fragment's poses with the learned potential PET-MAD (95 atoms): 512 s on 16 vCPUs (AMD EPYC).", "a search for a step's saddles with the learned potential PET-MAD (100 atoms): 3,612 s on 16 vCPUs (AMD EPYC).", "rev-vdW-DF2 search for a saddle and its ends in our DFT code, with the learned potential PET-MAD choosing the steps (100 atoms): 2,276 s on 16 vCPUs (Intel Xeon).", "rev-vdW-DF2 relaxation of a slab in our DFT code (84 atoms): 35 s on 16 vCPUs (AMD EPYC).", "rev-vdW-DF2 single point on a slab in our DFT code, with a search for lower electronic states, 3 runs (84 to 100 atoms): 18 to 249 s each on 16 vCPUs (AMD EPYC).", "r²SCAN+rVV10 single point on a slab in our DFT code, with a search for lower electronic states, 2 runs (84 to 100 atoms): 126 to 313 s each on 16 vCPUs (AMD EPYC).", "optB88-vdW single point on a slab in our DFT code, with a search for lower electronic states, 2 runs (84 to 100 atoms): 29 to 230 s each on 16 vCPUs (AMD EPYC).", "RPBE single point on a slab in our DFT code, with a search for lower electronic states, 2 runs (84 to 100 atoms): 28 to 163 s each on 16 vCPUs (AMD EPYC).", "searches for saddles and their ends with a learned potential, and not DFT (100 atoms): 41 s on one shared H100.", "rev-vdW-DF2 force constants of an adsorbate by finite differences in our DFT code, 3 runs (100 atoms): 659 to 964 s each on 16 vCPUs (AMD EPYC)."]}